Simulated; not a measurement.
{"step": "Cu(cod)* → Cu(cyclo[CCH2CH2CHCHCH2CH2CH])* + H*", "abbreviations": {"cod": "1,5-cyclooctadiene, C8H12"}, "face": "θ-CuAl₂(001)", "about": "Part of a network of reactions for the thermal atomic layer deposition of CuAl2 on itself. The slab was cut from the crystal at rev-vdW-DF2's lattice (a = 6.044, c = 4.870 Å), and is 7.1 Å thick, with its lowest 55% of atoms held and Al outermost. In rev-vdW-DF2 it had the lowest surface energy of 29 endings of 9 low-index faces that aren't polar, each in its smallest cell, at chemical potentials midway between those of the film's equilibria with its two neighbouring solids. In rev-vdW-DF2's tests of this slab with Cl, CO and an adatom, a finer k-mesh than the energies' moved an energy of adsorption by up to 0.07 eV (5.8%), a wider cell (where the site was the same) by 0.02 eV (1.8%), and more held layers by 0.10 eV (8.0%), where the percentages are of those energies' mean size. The film is taken to be this form of the crystal, though it may grow in another, or be amorphous.", "method": "Plane-wave PAW DFT in our DFT code. rev-vdW-DF2 made the structures and vibrations, from starts that learned potentials proposed, and r²SCAN+rVV10, optB88-vdW and RPBE are single points on those structures. optB88-vdW is close kin to rev-vdW-DF2, so their agreement shows little, and RPBE has no dispersion, so it binds large fragments too weakly. A star marks what is adsorbed. Each fragment is alone in its cell on a clean face, where a film that grows is crowded and rough. Energies are electronic, with no zero-point energy unless they say so. The slab is Al64Cu24, with its lowest 48 atoms held, in a cell of 1.46 nm² by 25 Å, with a dipole correction. Its k-mesh is 3×3 for structures and 3×3 for energies, which are extrapolated from a Gaussian smearing of 0.2 eV. Each energy had a search for lower electronic states. rev-vdW-DF2's also tested for a magnet, and the other methods have spin only where it found one. Wavenumbers are with the slab held still, so by the reduced mass the stretch of a bond to one of its atoms is too low, by up to about half where that atom is much the lighter. Reactants and products are each at their lowest found, and apart, from runs that aren't among those timed here. Atoms count as bonded within 1.22 times the sum of their covalent radii plus 0.1 Å, and hollows of different stacking aren't told apart.", "search": "The learned potential PET-MAD began 18 scans and 40 guesses with the bonds half made, and refined the lowest, which it also tried at 24 other places. Another learned potential climbed from 32 copies of the lowest tops. DFT tried 3 of the lowest paths, and a lower one may exist. Moves between sites and conformers are taken to be faster than the step. One calculator jumped between all these structures, which is the likely cause of any warning on its trajectory's energy.", "known_errors": ["Against 15 barriers of small molecules on Ru, Rh, Ir and NiAl, derived from measurements (three are those of functionals that match molecular beams, one of them RPBE), the mean absolute error was 0.41 eV (46% of the mean size) in rev-vdW-DF2, 0.50 (55%) in r²SCAN+rVV10, 0.35 (39%) in optB88-vdW and 0.16 (18%) in RPBE. On average rev-vdW-DF2 put the 7 from the gas 0.56 eV (77%) too low, the 5 splittings on the surface 0.29 eV (31%) too low and the 3 recombinations 0.28 eV (22%) too high. In rev-vdW-DF2, 29 differences between them of over 0.2 eV (0.87 on average) were 58% off, and 86% had the right sign. So rev-vdW-DF2 missed our pass mark (0.2 eV and 25%, with differences under 50% off and 85% right in sign). RPBE met it. Trends between faces are barely tested. No measured case had a halogen, a precursor or a large ligand, or was on Mo or a silicide.", "In all 26 whole reactions that were checked against tabulated enthalpies (of metal halides, carbonyls and RuO₄), all four methods put the way from the gaseous precursor to the film too far uphill, by a mean 1.6 to 1.9 eV a molecule (47% to 57% of the mean size). Their spread doesn't show this error, and how it's shared among the steps is unknown.", "A random 162 steps were searched again on PET-MAD alone, about three times as hard and from another seed. In rev-vdW-DF2 its top was over 0.1 eV lower (about 14% of a typical barrier) in 24, and that much higher in 11. Only 10 of the lower ones were converged saddles that lead to the products, and those were at most 0.5 eV lower.", "As a test of the program alone, VASP made r²SCAN+rVV10 single points on the same structures for 1099 steps of smaller fragments without spin. Its barriers differed from our DFT code's by a mean 0.004 eV (0.6% of their mean size), and by at most 0.03."], "outcome": "The top is a saddle that was converged on DFT's forces, with a negative curvature along its mode. DFT relaxations from its two sides gave the structures before and after it. Those could stop at 0.05 eV/Å, so either may be a shelf and no true minimum.", "top_above_the_reactants_eV": {"rev-vdW-DF2": 1.08, "r²SCAN+rVV10": 1.2, "optB88-vdW": 1.07, "RPBE": 1.21, "range": "0.14 eV, 12% of their mean size (0.13 eV without RPBE)"}, "reaction_energy_eV": {"rev-vdW-DF2": 0.32, "r²SCAN+rVV10": 0.52, "optB88-vdW": 0.23, "RPBE": 0.33, "range": "0.29 eV, 83% of their mean size (0.29 eV without RPBE)", "signs": "agree"}, "rates": {"about": "By transition-state theory, at kT/h over the highest in free energy of the top and the two sides, with no tunnelling, diffusion or count of equivalent paths. Where two fragments meet, a constant is per site, and is to be multiplied by both coverages. The adsorbate's atoms vibrate harmonically on a rigid slab, with imaginary modes and those under 50 cm⁻¹ raised to that, which understates the entropy of what is loosely bound.", "°C": [200, 300, 400], "forward": {"rev-vdW-DF2_zero_point_change_to_the_top_eV": -0.17, "rev-vdW-DF2_prefactor_over_the_top_at_300_°C_per_s": "1.3e+13", "log10_rate_constant_per_s": {"rev-vdW-DF2": [3.3, 5.0, 6.3], "r²SCAN+rVV10": [2.0, 4.0, 5.5], "optB88-vdW": [3.3, 5.1, 6.4], "RPBE": [1.9, 4.0, 5.4], "range": [1.4, 1.1, 1.0], "range_without_RPBE": [1.3, 1.1, 0.9]}}, "backward": {"rev-vdW-DF2_zero_point_change_to_the_top_eV": -0.02, "rev-vdW-DF2_prefactor_over_the_top_at_300_°C_per_s": "8.5e+12", "log10_rate_constant_per_s": {"rev-vdW-DF2": [5.0, 6.4, 7.4], "r²SCAN+rVV10": [5.8, 7.1, 8.0], "optB88-vdW": [4.2, 5.7, 6.8], "RPBE": [3.8, 5.4, 6.5], "range": [2.0, 1.7, 1.5], "range_without_RPBE": [1.6, 1.4, 1.2]}}}, "in_rev-vdW-DF2": {"apart": {"Cu(cod)*": "Cu to 4 Al and 1 Cu; C to 1 Al (×2)", "Cu(cyclo[CCH2CH2CHCHCH2CH2CH])*": "Cu to 4 Al and 1 Cu; C to 2 Al; C to 1 Al", "H*": "H to 1 Al"}, "along_the_path": {"before": {"eV_against_the_top_on_the_structures_mesh": -1.08, "parting_C2–H3_Å": 1.12, "bonded": "Cu to 4 Al and 1 Cu; C to 1 Al (×2)"}, "top": {"eV_against_the_top_on_the_structures_mesh": 0.0, "parting_C2–H3_Å": 1.87, "bonded": "Cu to 4 Al and 1 Cu; C to 1 Al (×2); H to 1 Al"}, "after": {"eV_against_the_top_on_the_structures_mesh": -0.34, "parting_C2–H3_Å": 2.88, "bonded": "Cu to 4 Al and 1 Cu; C to 1 Al (×2); H to 1 Al"}}, "at_the_top": {"bonds_to_the_slab_Å": {"Cu1–Cu(s)": [2.38], "Cu1–Al(s)": [2.53, 2.57, 2.66, 2.68], "C2–Al(s)": [1.98], "H3–Al(s)": [1.66], "C4–Al(s)": [2.05]}, "own_bonds_Å": {"C2–C4": 1.52, "C4–C6": 1.54, "C6–C9": 1.54, "Cu1–C12": 2.15, "C9–C12": 1.52, "Cu1–C14": 2.1, "C12–C14": 1.39, "C14–C16": 1.5, "C2–C19": 1.53, "C16–C19": 1.56}, "bader_charge_e": -2.29, "bader_charges_e": {"Cu1": -0.35, "C2": -0.71, "C4": -0.57, "C6": 0.04, "C9": 0.05, "C12": -0.11, "C14": -0.11, "C16": 0.04, "C19": 0.04}, "work_function_eV": {"clean": 4.06, "with_it": 3.65}, "d_band_centre_of_the_bonded_atoms_when_clean_eV": -3.8, "largest_move_of_a_slab_atom_Å": 0.58, "wavenumbers_cm-1": "707i 71 88 109 119 128 148 173 194 213 259 285 296 365 380 423 485 499 619 669 679 712 749 805 835 840 878 917 941 965 974 1001 1056 1068 1074 1149 1170 1203 1210 1216 1259 1278 1289 1299 1323 1365 1401 1407 1422 1442 1498 1508 2818 2849 2887 2897 2922 2930 2938 2954 2969 3023 3041", "structure_Å": "Cu1 0.00 0.00 1.30; C2 -0.71 -2.44 1.83; H3 -1.59 -4.07 1.55; C4 0.57 -3.21 2.09; H5 0.31 -4.04 2.77; C6 1.72 -2.45 2.77; H7 2.36 -1.91 2.04; H8 2.39 -3.19 3.25; C9 1.29 -1.41 3.83; H10 0.58 -1.89 4.53; H11 2.18 -1.15 4.42; C12 0.70 -0.11 3.33; H13 1.41 0.73 3.30; C14 -0.65 0.22 3.29; H15 -0.91 1.29 3.31; C16 -1.78 -0.73 3.53; H17 -2.69 -0.30 3.08; H18 -1.98 -0.77 4.62; C19 -1.62 -2.20 3.03; H20 -2.64 -2.54 2.78; H21 -1.28 -2.84 3.86; Cu(s) -0.13 0.13 -1.07; Al(s) 0.80 2.22 0.09; Al(s) 2.05 -0.70 -0.01; Al(s) -2.13 1.14 0.13; Al(s) -1.23 -1.85 0.02; Al(s) -2.19 -4.87 0.23; Al(s) 1.14 -4.09 0.33"}}, "doubts": ["Some of these results are doubtful; see the notes after them."], "notes_on_the_results": {"doubts": ["Cu(cyclo[CCH2CH2CHCHCH2CH2CH])* moves an atom of the slab by 0.76 Å, so it doesn't simply lie on the face as that was cut."]}, "run_times": ["a search for a fragment's poses with the learned potential PET-MAD (109 atoms): 721 s on 16 vCPUs (AMD EPYC).", "a search for a step's saddles with the learned potential PET-MAD (109 atoms): 762 s on 16 vCPUs (AMD EPYC).", "rev-vdW-DF2 search for a saddle and its ends in our DFT code, with the learned potential PET-MAD choosing the steps (109 atoms): 743 s on 32 vCPUs (AMD EPYC).", "rev-vdW-DF2 relaxation of a slab in our DFT code (88 atoms): 45 s on 16 vCPUs (AMD EPYC).", "rev-vdW-DF2 single point on a slab in our DFT code, with a search for lower electronic states, 3 runs (88 to 109 atoms): 29 to 309 s each on 16 vCPUs (AMD EPYC).", "r²SCAN+rVV10 single point on a slab in our DFT code, with a search for lower electronic states, 2 runs (88 to 109 atoms): 112 to 145 s each on 16 vCPUs (AMD EPYC).", "optB88-vdW single point on a slab in our DFT code, with a search for lower electronic states, 2 runs (88 to 109 atoms): 32 to 433 s each on 16 vCPUs (AMD EPYC, Intel Xeon).", "RPBE single point on a slab in our DFT code, with a search for lower electronic states, 2 runs (88 to 109 atoms): 34 to 147 s each on 16 vCPUs (AMD EPYC, Intel Xeon).", "searches for saddles and their ends with a learned potential, and not DFT (109 atoms): 10 s on one shared H100.", "rev-vdW-DF2 force constants of an adsorbate by finite differences in our DFT code, 4 runs (109 atoms): 611 to 3,332 s each on 16 vCPUs (AMD EPYC, Intel Xeon)."]}